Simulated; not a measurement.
{"material": "La(111) on Ta₂Si(101) (CuAl₂ structure)", "family": "metal films on silicides and a germanide", "design": {"metal": "La(111)", "substrate": "Ta2Si(101)"}, "interface": "La(111) on Ta₂Si(101) (CuAl₂ structure)", "metal_structure": "fcc", "model": "A clean film on a clean face, at 0 K. It is strained to a common cell with at least six of its atoms to a layer, and never to a smaller one or a multiple of that, even where the two lattices match, so it usually meets the face at many different sites. The work of adhesion is the work to part them, or twice the metal's surface energy if that is less. The contact angle follows from it by the Young–Dupré equation.", "method": "r²SCAN+rVV10 with PAW at 450 eV, in the DFT code. The learned potential PET-MAD searched for the face's reconstruction and the film's placing, and DFT relaxed the lowest that it found, with the ceramic's lower half held and the film's outer layers rigid. There is no dipole correction. Each material's crystal and surface energy, and an insulator's band edges, were calculated once beforehand, and aren't among this design's timed runs.", "check_against_measurements": {"summary": "No measurement of wetting was found for these crystals, so the values are unchecked. On insulating oxides and halides, the same method's changes were 0.73 J/m² off, against 0.84 for predicting none.", "properties": {}}, "known_limit": "The work to part is the strained film's, while the metal's surface energy is the unstrained one. The contact angle, the cap on the work of adhesion and any interface energy therefore mix the two, and may be biased where the strain changes the film's area by over 5%, as it does in this cell. The size of that bias wasn't calculated.", "work_of_adhesion_J_per_m2": 1.7, "work_to_part_J_per_m2": 3.04, "work_to_part_before_sides_relax_J_per_m2": 3.37, "work_to_part_by_PET_MAD_J_per_m2": 2.73, "given_back_as_sides_relax_J_per_m2": {"film": 0.24, "ceramic": 0.09}, "contact_angle_degrees": 0, "metal_surface_energy_J_per_m2": 0.85, "ceramic_surface_energy_mean_of_both_faces_J_per_m2": 3.06, "first_layer_above_highest_ceramic_atom_angstrom": 2.31, "first_layer_to_nearest_ceramic_atom": {"La–Ta": {"least_angstrom": 2.89, "mean_angstrom": 3.18, "film_atoms": 11, "film_atoms_near_the_least": 8, "near_means_within_angstrom": 0.35}, "La–Si": {"least_angstrom": 2.94, "mean_angstrom": 3.08, "film_atoms": 11, "film_atoms_near_the_least": 9, "near_means_within_angstrom": 0.35}}, "in_the_top_angstrom_of_a_cell_of_the_bare_face": "1 Si and 2 Ta", "area_angstrom2": 122.4, "film_principal_strains": [-0.0224, -0.0395], "angle_as_laid_between_film_shortest_in_plane_bond_and_face_shortest_repeat_degrees": 21.8, "k_mesh": [4, 2, 1], "crystals": ["Ta₂Si is indexed in I4/mcm, with a = 6.153 Å, c = 5.041 Å, as DFT relaxed it. It started from the Materials Project's entry mp-2783, which PET-MAD relaxed first."], "structure_relaxed_by_PET_MAD": {"cell_angstrom": [[3.765, 4.867, 0.0], [-13.846, 14.601, 0.0], [0.0, 0.0, 32.911]], "elements": ["Ta", "Ta", "Ta", "Ta", "Ta", "Si", "Si", "Si", "Si", "Si", "Ta", "Ta", "Ta", "Ta", "Ta", "Ta", "Ta", "Ta", "Ta", "Ta", "Si", "Si", "Si", "Si", "Si", "Ta", "Ta", "Ta", "Ta", "Ta", "Ta", "Ta", "Ta", "Ta", "Ta", "Si", "Si", "Si", "Si", "Si", "Ta", "Ta", "Ta", "Ta", "Ta", "Ta", "Ta", "Ta", "Ta", "Ta", "Si", "Si", "Si", "Si", "Si", "Ta", "Ta", "Ta", "Ta", "Ta", "Ta", "Ta", "Ta", "Ta", "Ta", "Si", "Si", "Si", "Si", "Si", "Ta", "Ta", "Ta", "Ta", "Ta", "Ta", "Ta", "Ta", "Ta", "Ta", "Si", "Si", "Si", "Si", "Si", "Ta", "Ta", "Ta", "Ta", "Ta", "La", "La", "La", "La", "La", "La", "La", "La", "La", "La", "La", "La", "La", "La", "La", "La", "La", "La", "La", "La", "La", "La", "La", "La", "La", "La", "La", "La", "La", "La", "La", "La", "La", "La", "La", "La", "La", "La", "La", "La", "La", "La", "La", "La"], "positions_angstrom": [[-8.3, 12.919, 5.583], [-9.563, 17.786, 5.583], [-0.745, 3.185, 5.583], [-2.009, 8.052, 5.583], [-7.037, 8.052, 5.583], [-5.733, 12.191, 5.5], [-10.761, 12.191, 5.5], [1.822, 2.457, 5.5], [0.559, 7.324, 5.5], [-4.469, 7.324, 5.5], [-4.404, 9.945, 6.112], [-5.667, 14.812, 6.112], [-10.695, 14.812, 6.112], [1.888, 5.078, 6.112], [-3.141, 5.078, 6.112], [-6.996, 10.573, 7.254], [-8.26, 15.44, 7.254], [0.558, 0.839, 7.254], [-0.705, 5.706, 7.254], [-1.968, 10.573, 7.254], [-6.917, 13.177, 7.668], [-11.945, 13.177, 7.668], [0.638, 3.444, 7.668], [-0.626, 8.31, 7.668], [-5.654, 8.31, 7.668], [-4.429, 12.487, 7.96], [-9.457, 12.487, 7.96], [-10.721, 17.354, 7.96], [-1.903, 2.754, 7.96], [-3.166, 7.62, 7.96], [-4.438, 9.974, 9.278], [-5.701, 14.841, 9.278], [-10.729, 14.841, 9.278], [1.854, 5.107, 9.278], [-3.175, 5.107, 9.278], [-8.22, 14.139, 9.57], [-13.248, 14.139, 9.57], [-0.665, 4.405, 9.57], [-1.928, 9.272, 9.57], [-6.957, 9.272, 9.57], [-6.927, 11.867, 9.935], [-8.19, 16.734, 9.935], [0.628, 2.134, 9.935], [-0.636, 7.001, 9.935], [-5.664, 7.001, 9.935], [-4.491, 12.482, 11.186], [-9.518, 12.477, 11.186], [-10.782, 17.348, 11.169], [-1.967, 2.753, 11.181], [-3.223, 7.624, 11.182], [-3.16, 10.229, 11.562], [-8.196, 10.223, 11.571], [-9.458, 15.082, 11.551], [3.121, 5.358, 11.55], [-1.898, 5.36, 11.562], [-6.95, 14.362, 11.896], [-11.978, 14.369, 11.885], [0.606, 4.644, 11.892], [-0.648, 9.51, 11.896], [-5.676, 9.52, 11.902], [-6.937, 11.886, 13.195], [-8.202, 16.746, 13.146], [0.615, 2.164, 13.134], [-0.632, 7.029, 13.17], [-5.644, 7.031, 13.171], [-4.423, 11.195, 13.49], [-9.494, 11.167, 13.503], [-10.745, 16.045, 13.45], [1.842, 6.31, 13.485], [-3.164, 6.336, 13.458], [-8.184, 8.909, 13.869], [-9.377, 13.79, 13.849], [-10.633, 18.66, 13.828], [-1.814, 4.057, 13.864], [-3.054, 8.946, 13.864], [-6.974, 14.361, 15.195], [-12.001, 14.413, 15.056], [0.617, 4.645, 15.135], [-0.631, 9.605, 15.062], [-5.75, 9.485, 14.925], [-5.617, 12.073, 15.582], [-10.652, 12.159, 15.474], [-11.899, 17.019, 15.452], [0.654, 7.305, 15.546], [-4.284, 7.364, 15.564], [-3.0, 11.407, 15.648], [-8.136, 11.396, 15.679], [-9.372, 16.264, 15.598], [-0.554, 1.648, 15.637], [-1.798, 6.416, 15.625], [1.978, 8.99, 17.687], [4.798, 10.787, 18.214], [5.0, 6.784, 18.287], [-0.922, 11.148, 18.325], [1.76, 13.208, 17.767], [-4.32, 13.833, 17.584], [-1.187, 14.746, 17.828], [-3.217, 20.943, 18.278], [-3.345, 17.373, 18.612], [-6.401, 23.333, 17.561], [-5.884, 18.996, 17.573], [2.546, 10.858, 21.152], [2.538, 7.331, 21.242], [5.519, 8.579, 21.227], [0.143, 13.183, 21.197], [-0.329, 9.214, 21.233], [-2.741, 15.022, 21.277], [0.189, 16.536, 20.946], [-5.888, 17.569, 21.359], [-2.379, 18.793, 21.355], [-8.562, 19.331, 21.16], [-5.573, 20.937, 21.1], [4.282, 12.641, 24.392], [3.83, 9.102, 24.392], [3.377, 5.562, 24.392], [1.423, 14.854, 24.392], [0.97, 11.314, 24.392], [-1.437, 17.066, 24.392], [-1.89, 13.526, 24.392], [-4.297, 19.278, 24.392], [-4.749, 15.738, 24.392], [-7.156, 21.49, 24.392], [-7.609, 17.951, 24.392], [1.773, 9.397, 27.412], [5.085, 10.724, 27.412], [4.632, 7.184, 27.412], [-1.087, 11.609, 27.412], [2.225, 12.936, 27.412], [-3.947, 13.821, 27.412], [-0.635, 15.148, 27.412], [-3.042, 20.9, 27.412], [-3.494, 17.361, 27.412], [-5.902, 23.112, 27.412], [-6.354, 19.573, 27.412]]}, "structure_relaxed_by_DFT": {"cell_angstrom": [[3.765, 4.867, 0.0], [-13.846, 14.601, 0.0], [0.0, 0.0, 32.911]], "elements": ["Ta", "Ta", "Ta", "Ta", "Ta", "Si", "Si", "Si", "Si", "Si", "Ta", "Ta", "Ta", "Ta", "Ta", "Ta", "Ta", "Ta", "Ta", "Ta", "Si", "Si", "Si", "Si", "Si", "Ta", "Ta", "Ta", "Ta", "Ta", "Ta", "Ta", "Ta", "Ta", "Ta", "Si", "Si", "Si", "Si", "Si", "Ta", "Ta", "Ta", "Ta", "Ta", "Ta", "Ta", "Ta", "Ta", "Ta", "Si", "Si", "Si", "Si", "Si", "Ta", "Ta", "Ta", "Ta", "Ta", "Ta", "Ta", "Ta", "Ta", "Ta", "Si", "Si", "Si", "Si", "Si", "Ta", "Ta", "Ta", "Ta", "Ta", "Ta", "Ta", "Ta", "Ta", "Ta", "Si", "Si", "Si", "Si", "Si", "Ta", "Ta", "Ta", "Ta", "Ta", "La", "La", "La", "La", "La", "La", "La", "La", "La", "La", "La", "La", "La", "La", "La", "La", "La", "La", "La", "La", "La", "La", "La", "La", "La", "La", "La", "La", "La", "La", "La", "La", "La", "La", "La", "La", "La", "La", "La", "La", "La", "La", "La", "La"], "positions_angstrom": [[-8.3, 12.919, 5.583], [-9.563, 17.786, 5.583], [-0.745, 3.185, 5.583], [-2.009, 8.052, 5.583], [-7.037, 8.052, 5.583], [-5.733, 12.191, 5.5], [-10.761, 12.191, 5.5], [1.822, 2.457, 5.5], [0.559, 7.324, 5.5], [-4.469, 7.324, 5.5], [-4.404, 9.945, 6.112], [-5.667, 14.812, 6.112], [-10.695, 14.812, 6.112], [1.888, 5.078, 6.112], [-3.141, 5.078, 6.112], [-6.996, 10.573, 7.254], [-8.26, 15.44, 7.254], [0.558, 0.839, 7.254], [-0.705, 5.706, 7.254], [-1.968, 10.573, 7.254], [-6.917, 13.177, 7.668], [-11.945, 13.177, 7.668], [0.638, 3.444, 7.668], [-0.626, 8.31, 7.668], [-5.654, 8.31, 7.668], [-4.429, 12.487, 7.96], [-9.457, 12.487, 7.96], [-10.721, 17.354, 7.96], [-1.903, 2.754, 7.96], [-3.166, 7.62, 7.96], [-4.438, 9.974, 9.278], [-5.701, 14.841, 9.278], [-10.729, 14.841, 9.278], [1.854, 5.107, 9.278], [-3.175, 5.107, 9.278], [-8.22, 14.139, 9.57], [-13.248, 14.139, 9.57], [-0.665, 4.405, 9.57], [-1.928, 9.272, 9.57], [-6.957, 9.272, 9.57], [-6.927, 11.867, 9.935], [-8.19, 16.734, 9.935], [0.628, 2.134, 9.935], [-0.636, 7.001, 9.935], [-5.664, 7.001, 9.935], [-4.464, 12.501, 11.216], [-9.482, 12.492, 11.206], [-10.753, 17.36, 11.193], [-1.93, 2.761, 11.202], [-3.196, 7.635, 11.2], [-3.171, 10.24, 11.563], [-8.2, 10.233, 11.578], [-9.468, 15.089, 11.548], [3.115, 5.363, 11.554], [-1.905, 5.365, 11.555], [-6.958, 14.384, 11.883], [-11.985, 14.403, 11.871], [0.603, 4.674, 11.878], [-0.658, 9.54, 11.87], [-5.69, 9.543, 11.88], [-6.953, 11.878, 13.215], [-8.236, 16.743, 13.129], [0.579, 2.159, 13.145], [-0.66, 7.022, 13.153], [-5.681, 7.035, 13.176], [-4.449, 11.194, 13.509], [-9.513, 11.185, 13.5], [-10.773, 16.066, 13.463], [1.818, 6.326, 13.493], [-3.19, 6.347, 13.458], [-8.207, 8.92, 13.882], [-9.413, 13.815, 13.842], [-10.679, 18.676, 13.838], [-1.858, 4.072, 13.848], [-3.083, 8.953, 13.846], [-7.007, 14.4, 15.172], [-12.029, 14.431, 15.07], [0.574, 4.687, 15.13], [-0.668, 9.639, 15.07], [-5.766, 9.519, 15.002], [-5.66, 12.129, 15.628], [-10.696, 12.186, 15.464], [-11.957, 17.058, 15.481], [0.604, 7.349, 15.546], [-4.311, 7.406, 15.548], [-3.043, 11.474, 15.645], [-8.183, 11.438, 15.68], [-9.414, 16.328, 15.597], [-0.61, 1.704, 15.639], [-1.837, 6.458, 15.61], [1.835, 9.058, 17.71], [4.725, 10.832, 18.216], [4.936, 6.843, 18.312], [-0.998, 11.28, 18.273], [1.693, 13.252, 17.748], [-4.368, 13.887, 17.663], [-1.147, 14.993, 18.006], [-3.355, 21.027, 18.287], [-3.44, 17.396, 18.543], [-6.473, 23.413, 17.578], [-5.933, 19.039, 17.55], [2.808, 10.98, 21.286], [2.524, 7.407, 21.312], [5.764, 8.834, 21.265], [0.092, 13.216, 21.24], [-0.298, 9.477, 21.308], [-2.792, 15.298, 21.33], [0.357, 16.71, 21.1], [-5.662, 17.63, 21.271], [-2.366, 18.969, 21.406], [-8.492, 19.72, 21.336], [-5.28, 21.146, 21.374], [4.186, 12.584, 24.315], [3.734, 9.045, 24.315], [3.281, 5.505, 24.315], [1.326, 14.796, 24.315], [0.874, 11.257, 24.315], [-1.533, 17.009, 24.315], [-1.986, 13.469, 24.315], [-4.393, 19.221, 24.315], [-4.846, 15.681, 24.315], [-7.253, 21.433, 24.315], [-7.705, 17.894, 24.315], [1.676, 9.34, 27.335], [4.989, 10.667, 27.335], [4.536, 7.127, 27.335], [-1.183, 11.552, 27.335], [2.129, 12.879, 27.335], [-4.043, 13.764, 27.335], [-0.731, 15.091, 27.335], [-3.138, 20.843, 27.335], [-3.591, 17.304, 27.335], [-5.998, 23.055, 27.335], [-6.45, 19.516, 27.335]]}, "work_of_adhesion_is_capped": "The calculated work to part is larger than the metal's own work of cohesion, so the work of adhesion is the latter. The work to part is the interface's, and a margin of under about 0.1 J/m² doesn't settle which would break first.", "run_times": ["search of a film's placings with PET-MAD (134 atoms): 74 s on 16 vCPUs (AMD EPYC).", "r²SCAN+rVV10 relaxation of a slab, 5 runs (44 to 134 atoms): 213 to 2,049 s each on 16 vCPUs (AMD EPYC, Intel Xeon)."]}